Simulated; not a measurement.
{"formula": "KSrInTe3", "space_group": "Cmcm", "property": "Bader charges", "method": {"name": "r²SCAN+rVV10, with Bader's analysis of the density", "program": "our DFT code", "known_error": "In our tests on over 100 crystals, our DFT code's and VASP's mean charges of an element differed by 0.01 e in the median, and by about 0.3 e at most, in perchlorates, where our DFT code's match a calculation with all the electrons."}, "notes": ["A Bader charge is not an oxidation state: in a salt it's usually smaller, and in an alloy it also counts how the atoms share the space.", "Our own script averages the atoms' charges, and gives any maximum of the density on a bond between two like atoms of a non-metal or metalloid to those atoms.", "The values leave out spin–orbit coupling.", "The remaining notes are on the crystal's structure and ground state.", "Without spin–orbit coupling, a narrow gap in r²SCAN+rVV10 of a compound of Sb, Te, Hg or Tl can be too wide as well as too narrow.", "With spin–orbit coupling a gap in r²SCAN+rVV10 is usually too narrow, so it needn't be nearer the real one than the gap without."], "structure": {"cell": {"a": 4.593, "b": 15.474, "c": 12.68}, "sites": [["K", "4c", 0, 0.2501, 0.25], ["Sr", "4a", 0, 0, 0], ["In", "4c", 0, 0.5439, 0.25], ["Te", "4c", 0, 0.9277, 0.25], ["Te", "8f", 0, 0.3564, 0.5706]], "relaxed_in": "r²SCAN+rVV10", "starting_structure": "a calculated one from the Open Quantum Materials Database"}, "values": {"mean_charges_e": {"K": 0.82, "Sr": 1.48, "In": 0.71, "Te": -1.0}, "mean_basin_volumes_Å3": {"K": 23.4, "Sr": 20.4, "In": 23.8, "Te": 52.6}}, "ground_state": {"method": "r²SCAN+rVV10", "program": "our DFT code", "energy_above_hull_meV_per_atom": 53, "magnetic_order": "none"}, "run_times": {"this_property": ["Our DFT code, r²SCAN+rVV10 single point with Bader charges (12 atoms, 96 k-points): 51 s on 4 vCPUs (Intel Xeon)."]}}